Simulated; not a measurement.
{"property": "binding energies and charge levels of a defect pair", "host": "monoclinic ZrO₂", "formula": "ZrO2", "space_group": "P2_1/c", "defect": "Ca on a site of Zr next to Y on a site of Zr", "symbol": "Ca_Zr–Y_Zr", "method": "The defects' values and the gaps are calculated by DFT, and not measured. The main ones are the hybrid HSE06's, with PBE0's and r²SCAN's beside them where those were obtained. The program is the DFT code, a plane-wave PAW code, at 420 eV, with one mean-value k-point in each supercell. In every functional the cell is held at r²SCAN's lattice, and the host's sites and the distances between them are r²SCAN's. At each charge r²SCAN relaxed many starts in the small cell (sites, bonds made or broken, spins and random moves), and the best of those in the main cell. HSE06 then relaxed the best few at the charges that might be stable, with further starts where a carrier might settle on one atom. PBE0, whose gap is wider, relaxed HSE06's lowest states again. Charged cells have Kumagai and Oba's correction (Phys. Rev. B 89, 195205), by our own code, with the static permittivity. Band edges are the perfect crystal's in the same functional, a hybrid's from a coarse mesh plus r²SCAN's change to a fine one, and they aren't shifted to the measured gap. As a check of the size, r²SCAN's lowest structures were relaxed again in the large cell. There is no spin–orbit coupling, dispersion term or vibrational energy. Each run's spin is collinear and fixed. Open shells with no net spin were tried only on dangling bonds in a covalent crystal, or where some moments had turned over by themselves. Holes on separate anions were mostly tried only with parallel spins, so their net spin is undecided.", "known_error": "Against 60 measured levels of pairs, most of them in Si and none a deep one in an oxide, this method's HSE06 missed by 0.09 eV on average and by at most 0.42, so close levels or spins may be in the wrong order, and 14 of the 60 came out metastable or at or beyond a band's edge. Against 18 measured binding energies HSE06 missed by 0.21 eV on average and by at most 0.74, nearly always binding too strongly. Other functionals' values weren't checked against measurements. Levels in wide-gap oxides and nitrides are probably less sure, since they move with the share of exact exchange. The large cell moved about 95% of r²SCAN's levels and bindings by 0.09 eV or less, though it tends to move a layered host's further. Searching 61 defects again, with three times the random moves, found a lower state in HSE06 for 5 of them, by 0.2 to 0.5 eV, and at 7 of 183 stable charges.", "definitions": "The two parts are nearest neighbours of their kinds of site, and an interstitial lies beside its partner or on an atom beside it. A binding energy is the separate parts' energy less the pair's, so it's positive where they attract. At a fixed charge the parts share it in the cheapest way that their counted states allow, which may leave a hole (h⁺) or an electron (e⁻) to the crystal. At a given Fermi level each has its own stable charge, and electrons come and go at that level. A neutral defect is the lowest of its neutral state and its charged ones with their carriers given to the crystal, at the band's edge or self-trapped. Each charge has the lowest sites, shape and spin that were found for it, so a level may join states on unlike sites. Levels are thermodynamic. Stable charges, structures and unlabelled values are HSE06's. A level at or just beyond an edge is of a localised state, and may lie inside the real gap, above all where HSE06's is too narrow. Another functional's values are for the same charges, from its own valence band, and may lie outside its own gap. They're left out where no such state was obtained in it, or its lowest isn't counted. A state isn't counted if a carrier has over 30% of its weight spread on the far half of the atoms, so shallow, hydrogen-like levels are missing, and such a donor or acceptor shows as charged across the gap. Nor is one in which the host breaks down at an extreme charge, by joining its anions with more holes than the parts bring or by further atoms leaving their sites, though most that have a milder charge's shape do count, as do most pairs with v_O at +2. Such states weren't searched in full. A state's energy is its cell's less the perfect cell's, with its electrons exchanged at the valence band's top and no reservoir for its atoms. Its nearest atoms are in Å from its middle. An atom's moment is the spin in its share of the cell, which can be a neighbour's dangling bond's. A small v is a vacancy.", "notes_with_values_in_HSE06_unless_they_name_another_method": ["Some of these results are doubtful; see the notes after them."], "band_gap_eV": {"HSE06": 5.21, "PBE0": 5.97, "r2SCAN": 4.16}, "binding_energies": {"at_fixed_charge": [{"reaction": "Ca_Zr(0) + Y_Zr(0) → Ca_Zr–Y_Zr(0)", "doubt": "Undecided, since in HSE06 it would move by -0.4 eV with the rearranged states that aren't counted.", "binding_eV": {"HSE06": 0.82, "PBE0": 0.82}}, {"reaction": "Ca_Zr(0) + Y_Zr(-1) → Ca_Zr–Y_Zr(-1)", "binding_eV": {"HSE06": 0.41, "PBE0": 0.41, "r2SCAN": 0.42, "r2SCAN_in_the_large_cell": 0.44}}, {"reaction": "Ca_Zr(-2) + Y_Zr(-1) → Ca_Zr–Y_Zr(-3)", "binding_eV": {"HSE06": -0.31, "PBE0": -0.31, "r2SCAN": -0.31, "r2SCAN_in_the_large_cell": -0.3}}], "by_fermi_level_in_HSE06": [{"fermi_level": "the host's own trapped hole's", "reaction": "Ca_Zr(0) + Y_Zr(+1) + e⁻ → Ca_Zr–Y_Zr(0)", "doubt": "Undecided, since in HSE06 it would move by -1.6 eV with the rearranged states that aren't counted.", "binding_eV": {"HSE06": 0.69}}, {"fermi_level": "mid-gap", "reaction": "Ca_Zr(-2) + Y_Zr(-1) → Ca_Zr–Y_Zr(-3)", "binding_eV": {"HSE06": -0.31}}, {"fermi_level": "the conduction band's bottom", "reaction": "Ca_Zr(-2) + Y_Zr(-1) → Ca_Zr–Y_Zr(-3)", "binding_eV": {"HSE06": -0.31}}], "between_neutral_defects_in_HSE06": {"binding_eV": {"HSE06": 0.82}, "with_their_carriers_in_the_crystal": []}, "further_apart_in_r2SCAN": {"charge": -3, "about": "Some pairings beyond nearest neighbours, on the nearest pair's kinds of site, each relaxed once at its spin, with no search. A negative energy means that it's bound more strongly.", "pairings": [{"sites_apart_Å": 4.56, "energy_above_the_nearest_pair_eV": {"r2SCAN": -0.09}}]}}, "stable_charges_in_HSE06": [0, -1, -3], "charge_transition_levels": [{"transition": "(0/-1)", "above_valence_band_eV": {"HSE06": 0.89, "PBE0": 1.27, "r2SCAN": 0.22, "r2SCAN_in_the_large_cell": 0.22}, "below_conduction_band_in_HSE06_eV": 4.32}, {"transition": "(-1/-3)", "above_valence_band_eV": {"HSE06": 1.62, "PBE0": 2.0, "r2SCAN": 0.85, "r2SCAN_in_the_large_cell": 0.87}, "below_conduction_band_in_HSE06_eV": 3.59}], "levels_of_metastable_charges_between": [{"transition": "(-1/-2)", "above_valence_band_eV": {"HSE06": 2.12, "r2SCAN": 1.22}, "below_conduction_band_in_HSE06_eV": 3.09}, {"transition": "(-2/-3)", "above_valence_band_eV": {"HSE06": 1.12, "r2SCAN": 0.48}, "below_conduction_band_in_HSE06_eV": 4.09}], "parts_alone": {"Ca_Zr": {"stable_charges_in_HSE06": [0, -2], "charge_transition_levels": [{"transition": "(0/-2)", "above_valence_band_eV": {"HSE06": 1.26, "PBE0": 1.64, "r2SCAN": 0.49, "r2SCAN_in_the_large_cell": 0.5}, "below_conduction_band_in_HSE06_eV": 3.95}], "levels_of_metastable_charges_between": [{"transition": "(0/-1)", "above_valence_band_eV": {"HSE06": 1.67, "PBE0": 2.05, "r2SCAN": 0.75, "r2SCAN_in_the_large_cell": 0.77}, "below_conduction_band_in_HSE06_eV": 3.54}, {"transition": "(-1/-2)", "above_valence_band_eV": {"HSE06": 0.85, "PBE0": 1.23, "r2SCAN": 0.23, "r2SCAN_in_the_large_cell": 0.24}, "below_conduction_band_in_HSE06_eV": 4.36}]}, "Y_Zr": {"stable_charges_in_HSE06": [1, 0, -1], "charge_transition_levels": [{"transition": "(+1/0)", "above_valence_band_eV": {"HSE06": 0.31, "PBE0": 0.68}, "below_conduction_band_in_HSE06_eV": 4.9}, {"transition": "(0/-1)", "above_valence_band_eV": {"HSE06": 0.48, "PBE0": 0.86}, "below_conduction_band_in_HSE06_eV": 4.73}]}}, "states": [{"method": "HSE06", "charge": 0, "stable_for_fermi_levels_eV": [0.0, 0.89], "net_spin_μB": 1, "structure": "One O lies between the sites, with 1 O at 1.31 Å, 1 Ca at 2.42 Å, 1 Y at 2.49 Å and 1 Zr at 2.51 Å. One Ca lies on a 7-fold site of Zr, with 7 O at 2.16 to 2.49 Å. One Y lies on a 7-fold site of Zr, with 7 O at 2.19 to 2.49 Å. A 3-fold site of O is empty, 1.54 Å from the O, 2.25 Å from the Ca and 2.16 Å from the Y. Its largest moments, in μB, are 0.49 on O and 0.42 on O.", "energy_eV": {"HSE06": 2712.124}, "of_which_Kumagai_Oba_correction_eV": 0, "nearest_atoms": ["O 0.28 0.34 -0.89", "Ca 1.36 -1.64 -0.03", "Y -1.74 1.19 0.30", "O 0.25 -0.45 -1.92", "O 2.08 -3.05 1.44", "O -0.40 2.77 -0.43", "O -3.26 2.37 1.38", "O -0.63 -2.50 -0.45", "O -0.78 1.81 2.22", "O -2.41 -0.39 -1.14", "O 2.49 -3.07 -1.35", "O -2.81 2.28 -1.37", "O -2.79 -0.42 1.58", "O 2.29 -0.29 1.60", "Zr 0.95 0.85 2.70", "O 2.88 -0.23 -1.21", "Zr 1.85 0.88 -2.77", "O -0.29 -0.74 3.16", "O 0.07 1.92 -3.07", "O 1.93 2.31 1.31", "O 2.43 2.33 -1.32"], "next_state_found": {"method": "HSE06", "higher_by_eV": {"HSE06": 0.1}, "net_spin_μB": 1, "structure": "One Ca lies on a 7-fold site of Zr, with 7 O at 2.17 to 2.47 Å. One O lies between the sites, with 1 O at 1.31 Å, 1 Zr at 2.32 Å and 1 Ca at 2.35 Å. One Y lies on a 7-fold site of Zr, with 6 O at 2.17 to 2.31 Å. A 3-fold site of O is empty, 2.28 Å from the Ca, 1.06 Å from the O and 2.28 Å from the Y. Its largest moments, in μB, are 0.46 on O and 0.39 on O."}}, {"method": "HSE06", "charge": -1, "stable_for_fermi_levels_eV": [0.89, 1.62], "net_spin_μB": 0, "structure": "One O lies between the sites, with 1 O at 1.44 Å, 1 Zr at 2.30 Å, 1 Ca at 2.31 Å and 1 Y at 2.42 Å. One Ca lies on a 7-fold site of Zr, with 7 O at 2.22 to 2.38 Å. One Y lies on a 7-fold site of Zr, with 7 O at 2.18 to 2.42 Å. A 3-fold site of O is empty, 1.56 Å from the O, 2.19 Å from the Ca and 2.07 Å from the Y.", "energy_eV": {"HSE06": 2713.016}, "of_which_Kumagai_Oba_correction_eV": 0.126, "nearest_atoms": ["O 0.30 0.33 -0.88", "Ca 1.30 -1.58 -0.05", "Y -1.67 1.15 0.27", "O 0.33 -0.64 -1.94", "O -0.47 2.85 -0.37", "O 2.03 -3.04 1.47", "O -0.69 -2.51 -0.37", "O -2.45 -0.40 -1.13", "O -0.80 1.79 2.25", "O -2.83 2.27 -1.34", "O -3.26 2.34 1.39", "O 2.46 -3.08 -1.32", "Zr 1.70 0.82 -2.63", "O 2.28 -0.29 1.65", "O -2.80 -0.44 1.59", "Zr 0.92 0.83 2.73", "O 2.94 -0.24 -1.14", "O -0.01 1.93 -3.04", "O -0.33 -0.76 3.20", "O 2.37 2.32 -1.27", "O 1.90 2.31 1.36"], "next_state_found": {"method": "HSE06", "higher_by_eV": {"HSE06": 0.11}, "net_spin_μB": 0, "structure": "One Ca lies on a 7-fold site of Zr, with 7 O at 2.22 to 2.48 Å. One O lies between the sites, with 1 O at 1.45 Å, 1 Y at 2.28 Å, 1 Zr at 2.28 Å and 1 Ca at 2.48 Å. One Y lies on a 7-fold site of Zr, with 7 O at 2.18 to 2.32 Å. A 3-fold site of O is empty, 2.05 Å from the Ca, 1.61 Å from the O and 2.21 Å from the Y."}}, {"method": "HSE06", "charge": -2, "stable_for_fermi_levels_eV": null, "net_spin_μB": 1, "structure": "One Ca lies on a 7-fold site of Zr, with 7 O at 2.22 to 2.39 Å. One Y lies on a 7-fold site of Zr, with 7 O at 2.18 to 2.34 Å. Those two atoms are 3.61 Å apart. Its largest moments, in μB, are 0.87 on O.", "energy_eV": {"HSE06": 2715.133}, "of_which_Kumagai_Oba_correction_eV": 0.439}, {"method": "HSE06", "charge": -3, "stable_for_fermi_levels_eV": [1.62, 5.21], "net_spin_μB": 0, "structure": "One Ca lies on a 7-fold site of Zr, with 7 O at 2.22 to 2.44 Å. One Y lies on a 7-fold site of Zr, with 7 O at 2.18 to 2.35 Å. Those two atoms are 3.99 Å apart.", "energy_eV": {"HSE06": 2716.251}, "of_which_Kumagai_Oba_correction_eV": 0.885, "nearest_atoms": ["Ca 0.22 -1.48 -1.32", "Y -0.22 1.48 1.32", "O -2.06 0.38 0.96", "O -1.46 3.12 2.09", "O -1.66 -0.36 -1.69", "O -1.02 -3.15 -0.53", "O 1.05 -0.01 0.17", "O 0.50 -0.05 2.82", "O -1.03 2.24 -0.67", "O 1.42 2.72 0.27", "O -0.60 -2.24 -3.36", "O 0.95 2.60 3.02", "O 1.89 -2.72 -2.40", "O 1.42 0.13 -2.59", "O 1.43 -2.68 0.43"], "next_state_found": {"method": "HSE06", "higher_by_eV": {"HSE06": 0.13}, "net_spin_μB": 0, "structure": "One Ca lies on a 7-fold site of Zr, with 7 O at 2.21 to 2.40 Å. One Y lies on a 7-fold site of Zr, with 7 O at 2.19 to 2.38 Å. Those two atoms are 3.47 Å apart."}}], "search": {"charges_tried": [-5, -4, -3, -2, -1, 0, 1, 2], "r2SCAN_relaxations_in_the_small_cell": 475, "r2SCAN_relaxations_in_the_main_cell": 44, "HSE06_relaxations": 43}, "host_crystal": {"lattice": "relaxed in r²SCAN", "primitive_cell_Å": ["5.1540 0.0000 -0.0098", "0.0000 5.2256 0.0000", "-0.8618 0.0000 5.2606"], "atoms_Å": ["Zr 0.9036 0.2201 1.5249", "Zr 3.3885 5.0055 3.7259", "Zr 3.8195 2.8328 1.0956", "Zr 0.4727 2.3927 4.1552", "O -0.1904 3.8812 2.7459", "O 4.4826 1.3444 2.5049", "O 4.0516 1.2684 5.1352", "O 0.2405 3.9572 0.1156", "O 1.6574 0.8734 3.4432", "O 2.6348 4.3522 1.8076", "O 2.2039 3.4861 4.4379", "O 2.0883 1.7394 0.8129"], "static_permittivity_in_r2SCAN_xx_yy_zz": [22.5, 21.0, 16.8], "supercells": {"small": {"atoms": 72, "nearest_image_Å": 9.6}, "main": {"atoms": 144, "nearest_image_Å": 12.5, "matrix": [[-1, -2, -1], [1, -2, 1], [-2, 1, 1]], "k_point": [0.23, -0.23, 0.208]}, "large": {"atoms": 288, "nearest_image_Å": 16}}}, "notes_on_the_results": {"notes_with_values_in_HSE06_unless_they_name_another_method": ["Ca_Zr–Y_Zr(0) has more of the host's atoms off their sites than at -3, so its further carriers may be held by the rearranged host as much as by the defect.", "Ca_Zr–Y_Zr(-1) has more of the host's atoms off their sites than at -3, so its further carriers may be held by the rearranged host as much as by the defect.", "Ca_Zr–Y_Zr(+1) has a state in which atoms of the host have joined or left their sites to take the further holes, which isn't counted. It would lie under the less positive charges for a Fermi level below 0.90 eV.", "Ca_Zr(0) has more of the host's atoms off their sites than at -2, so its further carriers may be held by the rearranged host as much as by the defect.", "Ca_Zr(+1) has a state in which atoms of the host have joined or left their sites to take the further holes, which isn't counted. It would lie under the less positive charges for a Fermi level below 0.85 eV.", "Ca_Zr(+2) has a state in which atoms of the host have joined or left their sites to take the further holes, which isn't counted. It would lie under the less positive charges for a Fermi level below 0.83 eV.", "Y_Zr(+1) has a state in which atoms of the host have joined or left their sites to take the further holes, which isn't counted. It would lie under the less positive charges for a Fermi level below 0.91 eV. The state that is given lies 1.03 eV above it.", "Y_Zr(+2) has a state in which atoms of the host have joined or left their sites to take the further holes, which isn't counted. It would lie under the less positive charges for a Fermi level below 0.67 eV.", "In HSE06 the host traps a hole by itself, 0.17 eV from the band's edge, so a further one that a defect holds no more than 0.05 eV deeper isn't counted."]}, "run_times": ["search of many r²SCAN relaxations, four at a time, in the small cell, 11 runs (72 atoms): 729 to 1,997 s each on 16 vCPUs (AMD EPYC).", "r²SCAN relaxation, in the main cell, 46 runs: 39 to 341 s each on 8 vCPUs (AMD EPYC, Intel Xeon).", "HSE06 band edges, in the primitive cell (12 atoms): 15 s on 32 vCPUs (AMD EPYC).", "r²SCAN band edges, in the primitive cell, 2 runs (12 atoms): 4 to 33 s each on 32 vCPUs (AMD EPYC).", "HSE06 relaxation, in the main cell, 44 runs: 6 to 26 s each on one H100.", "r²SCAN relaxation, in the large cell, 5 runs: 4 to 13 s each on one H100.", "PBE0 relaxation, in the main cell, 5 runs: 5 to 19 s each on one H100.", "PBE0 band edges, in the primitive cell (12 atoms): 13 s on 32 vCPUs (AMD EPYC)."]}